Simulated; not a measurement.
{"formula": "Nb2SbO7F", "space_group": "Cmmm", "property": "electronic permittivity and Born charges", "method": {"name": "HSE06 perturbation theory, with the ions held, on the structure from r²SCAN", "program": "dft", "known_error": "In our tests of HSE06 on 19 crystals without moments, the electronic permittivity was typically 2% from the measured one, and at worst 35% too low."}, "notes": ["The indices and the reflectance, at normal incidence, hold well below the gap and above the vibrations, and the polarisability is by Clausius and Mossotti's relation. A single permittivity is a mean over directions, and the single index and the reflectance follow from the mean electronic permittivity. The principal indices are listed lowest first, and the birefringence is their spread.", "Tensors have x along a and y in the plane of a and b, and a Born tensor is that of the atom at its site's listed position, with a row for each direction of the field. An element's sites are numbered in the structure's order.", "The values leave out spin–orbit coupling.", "The remaining notes are on the crystal's structure and ground state.", "The gap in r²SCAN is typically 20 to 30% too narrow, by our tests."], "caution": "Some of these results are doubtful; see the notes after them.", "structure": {"cell": {"a": 6.45, "b": 10.726, "c": 3.817}, "sites": [["Nb", "4i", 0, 0.304, 0], ["Sb", "2a", 0, 0, 0], ["O", "2d", 0, 0, 0.5], ["O", "4j", 0, 0.3207, 0.5], ["O", "8p", 0.1871, 0.1481, 0], ["F", "2b", 0.5, 0, 0]], "relaxed_in": "r²SCAN", "starting_structure": "a calculated one, made by putting other elements into a structure from the Materials Project or the Crystallography Open Database and relaxing it with the learned potential PET-OMat"}, "values": {"electronic_permittivity": 4.8, "refractive_index": 2.19, "principal_refractive_indices": [2.024, 2.105, 2.423], "birefringence": 0.399, "reflectance_below_the_gap": 0.139, "electronic_polarisability_Å3_per_formula_unit": 17.6, "electronic_permittivity_tensor": [[4.43, 0, 0], [0, 4.1, 0], [0, 0, 5.87]], "born_charges_e": [{"site": "Nb", "mean": 7.53, "tensor": [[6.85, 0, 0], [0, 4.99, 0], [0, 0, 10.73]]}, {"site": "Sb", "mean": 5.49, "tensor": [[4.26, 0, 0], [0, 6.52, 0], [0, 0, 5.69]]}, {"site": "O1", "mean": -2.07, "tensor": [[-1.1, 0, 0], [0, -1.47, 0], [0, 0, -3.64]]}, {"site": "O2", "mean": -3.59, "tensor": [[-1.24, 0, 0], [0, -0.97, 0], [0, 0, -8.58]]}, {"site": "O3", "mean": -2.4, "tensor": [[-3.39, -0.29, 0], [-0.18, -2.44, 0], [0, 0, -1.36]]}, {"site": "F", "mean": -1.69, "tensor": [[-0.81, 0, 0], [0, -3.33, 0], [0, 0, -0.91]]}]}, "ground_state": {"method": "r²SCAN", "program": "dft", "energy_above_hull_meV_per_atom": 0, "magnetic_order": "none"}, "notes_on_the_results": {"notes": ["The structure's stability wasn't tested in HSE06. In r²SCAN a vibration at Γ is imaginary, at 176i cm⁻¹."]}, "run_times": {"this_property": ["HSE06 single point (11 atoms, 45 k-points): 11 s on 16 vCPUs (AMD EPYC).", "HSE06 DFPT permittivity and Born charges with their ground state (11 atoms, 45 k-points, further k-points of its own for the field's response): 35 s on 16 vCPUs (AMD EPYC).", "Together these used 12 vCPU-minutes."]}}